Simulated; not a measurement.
{"property": "migration barrier of a dopant or an impurity", "host": "ZnO", "host_structure": "wurtzite", "guest": "F", "defect": "interstitial F", "charge": -1, "unpaired_electrons": 0, "choice_of_charge": "A rough first look in r²SCAN tried the charges +1 and −1, and set aside +1, for which it had no lowest form that held its carriers. This one was taken as the only one left. It needn't be the stable one at a given Fermi level.", "definition": "The highest point of the lowest path that was found on which the guest can travel without end in at least one direction, counted from the defect's lowest form (a form is a relaxed local minimum), at a fixed charge and spin. As for diffusion in equilibrium, the path needn't pass through that form, though a guest that starts there has to get out of it first. The guest may take a host atom's site while that atom stays beside it (within 3.3 Å for the lowest form, unless the path has a lower one, and about 4.7 Å on the way, or 0.3 Å more in the larger cell). It leaves out the energy to form the defect, and any trapping at others.", "method": "Plane-wave PAW DFT in our DFT code, on the host's r²SCAN lattice, with the supercell fixed and all atoms free. Forms were relaxed from many starts and joined by climbing-image elastic bands, in r²SCAN at 420 eV, in 96 sites with one mean-value k-point. The search then went on from its low forms and hops in 300 sites with one mean-value k-point. In all it took 85 relaxations and 56 bands in r²SCAN. r²SCAN's barrier is from single points on the deciding structures, at 520 eV with 2×2×2 k-points. HSE06's adds to each of those the change from r²SCAN to HSE06 in the 96-site cell, where both relaxed the forms and the bands. HSE06 had no search of its own. The barrier has no spin polarisation. Single points at 420 eV, with the searches' k-points, then tested the lowest form and the highest saddle against r²SCAN's triplet and, if that lay under 2.5 eV above, against a start with opposite spins. Warnings about magnetism can come from those. A charged cell has a uniform background, and no correction, which would nearly cancel in a barrier. There is no zero-point, thermal, spin–orbit or added dispersion term.", "known_errors": "Against measured barriers of interstitials, r²SCAN missed 13 in covalent semiconductors, mostly silicon, by 0.11 eV on average (at worst 0.75 too low); 5 of H, Li and He in TiO₂, SnO₂ and In₂O₃ by 0.42 eV on average (at worst 1.15 too low); and 10 loosely measured ones, most in nitrides, by 0.43 eV on average (at worst 1.15 too low). HSE06 did about as well. None was of a halogen or in HfO₂, ZrO₂ or Al₂O₃, and a measured barrier can include trapping or be along a harder direction. The search can miss a lower form or path. A second one, with other random starts and twice the effort, moved 3 of 97 barriers by over 0.1 eV. VASP, on the same structures, came within 0.02 eV of 18 r²SCAN barriers of closed-shell defects in hosts with a gap, on average, and 0.11 at worst.", "migration_barrier_eV": {"r2SCAN": 0.72, "HSE06": 0.77}, "r2SCAN_barrier_is_for_travel": "within the (0 0 1) plane", "directions": {"about": "These are r²SCAN's as relaxed, and those by extent count from form A. Directions and planes are in the conventional cell, and stand for their equivalents, which together may span more dimensions than one path does. All but the lowest had a lighter search, and so are upper bounds.", "r2SCAN_barriers_by_extent_of_travel_eV": {"within the (0 0 1) plane": 0.72, "in all three dimensions": 0.83}}, "path": {"about": "Structures and energies here are r²SCAN's as relaxed, before the final single points, and energies count from form A. A letter stands for all of a form's copies by symmetry, and a hop may be taken either way. Up to five of the lowest forms are listed, with those on the path. Other atoms than those named may lie well off their sites.", "forms": {"A": {"r2SCAN_energy_eV": 0.0, "is": "F between the sites. Nearest to the guest are 3 Zn at 2.02 Å, 6 O at 2.38 to 2.51 Å and at least 3 Zn at 2.49 Å."}, "B": {"r2SCAN_energy_eV": 0.21, "is": "F between the sites. Nearest to the guest are 1 Zn at 1.94 Å, 2 Zn at 2.19 Å and 2 Zn at 2.39 Å."}, "C": {"r2SCAN_energy_eV": 0.65, "is": "F 1.0 Å from a site of O, with a displaced O atom 2.4 Å from it. Nearest to the guest are 1 Zn at 1.90 Å and 3 Zn at 2.18 to 2.25 Å."}}, "hops": [{"hop": 1, "between": ["A", "C"], "largest_moves": "F by 1.8 Å and O by 1.4 Å", "r2SCAN_energies_along_it_eV": [0.0, 0.32, 0.61, 0.72, 0.71, 0.65], "is_the_highest": true}], "a_sequence_of_hops_that_repeats": [1, 1], "at_the_highest_saddle": "Nearest to the guest are 2 Zn at 1.89 to 2.00 Å and 1 Zn at 2.26 Å."}, "r2SCAN_as_relaxed_by_sites_in_the_supercell_eV": {"96": 0.67, "300": 0.72, "96, for the larger cell's form and saddle": 0.67}, "structures": {"about": "The cells are the host's r²SCAN ones. The atoms are those within 4.5 Å of the guest, in Å from it, as r²SCAN relaxed them. The saddle needn't lie beside the lowest form.", "space_group": "P6_3mc (186)", "conventional_cell_ang": [[3.235, 0.0, 0.0], [-1.618, 2.802, 0.0], [0.0, 0.0, 5.211]], "supercell_ang": [[0.0, 0.0, -15.634], [8.088, -14.008, 0.0], [-8.088, -14.008, 0.0]], "lowest_form": ["F 0.00 0.00 0.00", "Zn 0.00 1.84 -0.83", "Zn 1.60 -0.92 -0.83", "Zn -1.60 -0.92 -0.83", "O 0.00 2.03 1.24", "O 1.76 -1.02 1.24", "O -1.76 -1.02 1.24", "Zn 1.57 0.91 1.71", "Zn -1.57 0.91 1.71", "Zn 0.00 -1.81 1.71", "O 1.70 0.98 -1.57", "O -1.70 0.98 -1.57", "O 0.00 -1.96 -1.57", "Zn 3.25 1.88 -0.86", "Zn -3.25 1.88 -0.86", "Zn 0.00 -3.76 -0.86", "O 3.23 1.86 1.12", "O -3.23 1.86 1.12", "O 0.00 -3.73 1.12", "Zn 1.62 0.94 -3.50", "Zn -1.62 0.94 -3.50", "Zn 0.00 -1.88 -3.50", "O 0.00 3.72 -1.48", "O 3.23 -1.86 -1.48", "O -3.23 -1.86 -1.47", "O 1.62 0.93 3.72", "O -1.62 0.93 3.72", "O 0.00 -1.87 3.72", "Zn 3.33 -1.92 1.81", "Zn 0.00 3.84 1.81", "Zn -3.33 -1.92 1.81"], "highest_saddle": ["F 0.00 0.00 0.00", "Zn -1.18 1.47 -0.09", "Zn 1.04 -1.66 -0.41", "Zn 0.76 0.25 2.11", "O 1.90 -0.27 -1.55", "O -0.90 1.37 1.87", "O 0.95 -1.68 1.66", "O -2.50 0.32 -0.97", "Zn -2.25 -1.54 -0.34", "O -0.69 -2.55 -0.99", "Zn 2.58 1.10 -0.41", "O 2.45 1.18 1.57", "Zn 0.92 0.25 -3.07", "O -2.34 -1.57 1.65", "O -0.77 3.13 -0.95", "Zn -2.43 0.26 2.35", "Zn -0.70 -2.53 2.24", "Zn -2.36 0.28 -2.93", "O -0.71 1.19 -3.56", "O 2.64 -2.73 -0.93", "Zn -0.73 -2.53 -2.96", "O 2.49 3.02 -0.97", "Zn -0.76 3.22 2.38", "Zn 0.90 3.98 -0.32", "O 0.85 -1.67 -3.70", "O 0.85 0.27 4.16", "Zn 2.55 -2.57 2.26", "Zn -4.09 1.23 -0.31", "Zn -0.73 3.06 -2.94", "O 0.87 4.03 1.65", "Zn 4.13 -1.60 -0.37", "O 4.36 0.27 -0.90", "Zn -0.72 -4.40 -0.34"]}, "warnings_in_any_run_including_those_set_aside": {"cutoff_below_recommended": "The cutoff of 420 eV is below the recommended 500 eV.", "neb_end_point": "The last end point is at least 0.576 eV higher than another geometry on the same side of the energy maximum, so the barrier from this end point is underestimated.", "lost_moment": "An atom or the cell lost its initial magnetic moment."}, "run_times": ["a first look at one charge, with several r²SCAN relaxations side by side, in our DFT code (97 atoms): 267 s on 16 vCPUs (AMD EPYC).", "a stretch of the search, which is many r²SCAN relaxations and elastic bands, in our DFT code, 4 runs (97 to 301 atoms): 828 to 6,512 s each on 16 vCPUs (AMD EPYC).", "r²SCAN single point, in our DFT code, 2 runs (97 atoms): 20 to 24 s each on 16 vCPUs (AMD EPYC).", "r²SCAN single point, at the higher cutoff and on the finer mesh, in our DFT code, 4 runs (301 atoms): 387 to 516 s each on 16 vCPUs (AMD EPYC).", "relaxations in r²SCAN and then in HSE06, in our DFT code (97 atoms): 96 s on 16 vCPUs (AMD EPYC).", "elastic bands in r²SCAN and then in HSE06, with their ends' relaxations, in our DFT code, 3 runs (97 atoms): 431 to 531 s each on 16 vCPUs (AMD EPYC).", "HSE06 single point, in our DFT code (97 atoms): 94 s on 16 vCPUs (AMD EPYC).", "r²SCAN single points that test a closed shell against spin-polarised states, in our DFT code (301 atoms): 1,027 s on 16 vCPUs (AMD EPYC).", "r²SCAN and HSE06 single points that test a closed shell against spin-polarised states, in our DFT code, 2 runs (97 atoms): 371 to 448 s each on 16 vCPUs (AMD EPYC)."]}